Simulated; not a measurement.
{"formula": "RbBa2BiO5", "space_group": "Immm", "property": "orbital make-up of the electronic states", "method": {"name": "r²SCAN, with Löwdin's projections of the states", "program": "our DFT code", "known_error": "In our tests on 61 crystals, our DFT code and VASP agreed within 0.05 eV on a centre and 1 point on a share nine times in ten, but another choice of orbitals often changes a share by 10 to 60% of itself, and typically moves a centre by 0.1 eV, or by 0.3 for an early metal's d and 0.7 for a metal's p."}, "notes": ["Our DFT code projects the states on free atoms' orbitals, made orthogonal by Löwdin's method, and our own script averages over energy, so counts and shares are approximate.", "A shell's centre is the mean energy of the middle 80% of its filled states, over all its element's atoms, and its marks are the means around their 10% and 90% points. Its count includes its share of the bonds, so a formally empty shell has one too.", "What a shell has below the lowest energy that is counted, as in the 2s bands of N, O and F, is left out, so its count can be short.", "Energies are from the valence-band top, and states are counted down to −12 eV, or −17 for Rb 4p, Ba 5p and Bi 6s. A shell may have gaps between its marks, so its centre is a mean and needn't be a level. Weight in a distant band can pull a mark far out, and the centre too.", "The shares of the highest filled and the lowest empty state are means over any states that are degenerate with them. Those within 0.3 eV can differ, since a flatter band nearby can outweigh that state.", "The rest of the states lies in shells that aren't named, such as most elements' outer s, or in no orbital, as between the atoms. Most metals' empty p shells aren't projected on, so their neighbours' counts and shares take in part of that weight.", "The empty d shell of Ba is projected on for the shares, and not for the counts.", "The d shell of Ba is wide enough to take in part of the neighbours' states, so its weight in the filled states can be too high.", "These states are calculated without spin–orbit coupling, which would split Ba 5p, Bi 6p and Rb 4p.", "The remaining notes are on the crystal's structure and ground state.", "The gap in r²SCAN is typically 20 to 30% too narrow, by our tests."], "structure": {"cell": {"a": 4.304, "b": 6.557, "c": 12.162}, "sites": [["Rb", "2a", 0, 0, 0], ["Ba", "4j", 0.5, 0, 0.2757], ["Bi", "2c", 0.5, 0.5, 0], ["O", "2d", 0.5, 0, 0.5], ["O", "8l", 0, 0.2171, 0.3715]], "relaxed_in": "r²SCAN", "starting_structure": "a calculated one from the Alexandria database"}, "values": {"filled_shells": {"Rb 4p": {"electrons_per_atom": 6.0, "centre_eV": -9.66, "lower_mark_eV": -9.9, "upper_mark_eV": -9.5}, "Ba 5p": {"electrons_per_atom": 5.9, "centre_eV": -10.56, "lower_mark_eV": -10.9, "upper_mark_eV": -9.4}, "Bi 6s": {"electrons_per_atom": 1.0, "centre_eV": -8.17, "lower_mark_eV": -9.9, "upper_mark_eV": -6.8}, "Bi 6p": {"electrons_per_atom": 1.1, "centre_eV": -3.3, "lower_mark_eV": -5.9, "upper_mark_eV": -2.3}, "O 2p": {"electrons_per_atom": 5.2, "centre_eV": -1.24, "lower_mark_eV": -3.9, "upper_mark_eV": -0.3}}, "shares_within_0.3_eV_of_the_valence_band_top_percent": {"O 2p": 95, "Ba 5d": 2, "the rest": 3}, "shares_within_0.3_eV_of_the_conduction_band_bottom_percent": {"O 2p": 53, "Bi 6s": 23, "Ba 5d": 7, "the rest": 16}, "shares_of_the_highest_filled_state_percent": {"O 2p": 98, "the rest": 2}, "shares_of_the_lowest_empty_state_percent": {"O 2p": 47, "Bi 6s": 19, "Ba 5d": 4, "the rest": 30}}, "ground_state": {"method": "r²SCAN", "program": "our DFT code", "energy_above_hull_meV_per_atom": 0, "magnetic_order": "none"}, "notes_on_the_results": {"notes": ["The highest energy at which Rb 4p holds most of the states is −9.49 eV, and the next band begins 0.65 eV above that. The highest energy at which Ba 5p holds most of the states is −10.24 eV, and the next band begins 0.35 eV above that."]}, "run_times": {"this_property": ["Our DFT code, r²SCAN single point with density of states, 2 runs (9 atoms, 6×6×6 k-mesh, 14×14×14 k-mesh for the density of states): 46 to 54 s each on 16 vCPUs (Intel Xeon).", "Of these, the runs added for the analysis of the shells (methods run: r²SCAN) used 14 vCPU-minutes.", "Of these, the runs added for the analysis of the band edges (methods run: r²SCAN) used 12 vCPU-minutes.", "A calculation may also rest on runs that weren't added for it."]}}